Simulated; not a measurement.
{"formula": "TiNb2Si2", "space_group": "P4/mbm", "property": "plasma frequency and Fermi velocity", "method": {"name": "r²SCAN", "program": "The DFT code and BoltzTraP2 26.3.1", "known_error": "In our tests on 28 metals, its plasma frequencies missed the measured ones by 13% in the median and were mostly too high, most of all in the magnets Fe and FeSn, at 1.7 and 2.6 times the measured."}, "notes": ["BoltzTraP2 interpolated the bands from 858 irreducible k-points. The sums over the Fermi surface are at 300 K, without spin–orbit coupling. The plasma frequency is Drude's, unscreened. All electrons are taken to have one mean free path λ, which isn't calculated. Correlations that make electrons heavier are left out."], "values": {"plasma_frequency_eV": 2.49, "rms_fermi_velocity_1e5_m_per_s": 3.94, "resistivity_times_mean_free_path_1e-16_ohm_m2": 32.9, "lowest_plasma_frequency_eV": 2.22, "highest_plasma_frequency_eV": 2.95, "resistivity_times_mean_free_path_along_best_axis_1e-16_ohm_m2": 24.1, "resistivity_times_mean_free_path_along_worst_axis_1e-16_ohm_m2": 40.3}, "structure": {"cell": {"a": 6.664, "c": 3.497}, "sites": [["Ti", "2a", 0, 0, 0], ["Nb", "4h", 0.1723, 0.6723, 0.5], ["Si", "4g", 0.3729, 0.8729, 0]], "relaxed_in": "r²SCAN", "starting_structure": "a calculated one from the Open Quantum Materials Database"}, "ground_state": {"method": "r²SCAN", "program": "dft", "energy_above_hull_meV_per_atom": 0, "magnetic_order": "none"}, "notes_on_the_results": {"notes": ["The plasma frequency is 2.22 eV in the ab plane and 2.95 along c, with a root mean square of 2.49. On their own k-mesh, these sums have 0.24 states per eV and atom at the Fermi level.", "The resistivity times λ is 40.3 × 10⁻¹⁶ Ω m² in the ab plane and 24.1 along c, with a harmonic mean of 32.9."]}, "run_times": {"this_property": ["r²SCAN single point with band energies (10 atoms, 300 k-points, bands at 60 k-points): 17 s on 4 vCPUs (AMD EPYC).", "r²SCAN single point with band energies, 6 runs (10 atoms, 300 k-points): from 7 s (bands at 336 k-points) to 17 s (bands at 858 k-points) on 16 vCPUs (AMD EPYC), summing to 62 s.", "BoltzTraP2, band interpolation and Boltzmann transport, 4 runs (10 atoms, 7 bands): from 2 s (60 irreducible k-points) to 8 s (858 irreducible k-points) on 4 vCPUs (Intel Xeon), summing to 16 s.", "Together these used 19 vCPU-minutes."]}}